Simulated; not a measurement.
{"property": "capture of carriers at a defect's level", "host": "α-quartz SiO₂", "formula": "SiO2", "space_group": "P3_221", "defect": "B on a site of Si next to a vacancy of O", "symbol": "B_Si–v_O", "level": "(+1/0)", "method": "Every value is calculated by DFT, and not measured, in our plane-wave PAW DFT code. Each is under its method's name: the screened hybrid HSE06; DD-r²SCAN, which is r²SCAN with a share of 1/ε∞ = 0.417 of unscreened exact exchange; the middle-range hybrid HISS; or plain r²SCAN, whose gap is too narrow. The cell has 144 sites, on r²SCAN's lattice, with one mean-value k-point and smooth cutoffs centred on 510 eV (HSE06 and HISS) and 540 eV (DD-r²SCAN and r²SCAN). Each charge's start came from a search of many sites, shapes and spins in r²SCAN and HSE06, on an earlier build. HSE06 relaxed those starts. To find two states that a downhill path joins, one charge's structure is then given the other charge and relaxed. Each method relaxed both states at those spins, and followed each along the line through the minima, with closed shells kept unpolarised. Lower electronic states were searched for at both minima's structures, and not at the other points. The points take a looser SCF tolerance than the default, which moved a test's energy by under 0.2 meV. Where the carrier leaves its orbital on the defect, the difference of the two curves is extended as a straight line. Levels have Kumagai and Oba's correction (Phys. Rev. B 89, 195205), and count from that method's own band edges. The ions beyond the cell are added, as a second vibration that a point charge displaces, to the relaxation energies, Huang–Rhys factors, light, barriers and cross-sections. Cross-sections follow Alkauskas, Yan and Van de Walle (Phys. Rev. B 90, 075202), on each method's anharmonic curves. All take HSE06's electron–phonon coupling with the bands within 26 meV of the edge, uncorrected for the cell's charge, and a point charge's Sommerfeld factor at HSE06's harmonic mean mass. That analysis is by our own code. There is no spin–orbit coupling, dispersion term, vibrational entropy or narrowing of the gap by vibrations.", "lab_check": {"result": "This kind missed most of the marks that were set before it was compared with measurements. Only its levels passed. The figures are HSE06's, mostly for Si, Ge and GaN, and no gate oxide or silicon nitride was checked.", "levels": "Passed in HSE06 and DD-r²SCAN, and missed in the other two. 55 of 57 were found, and missed by 0.13 eV on average (10% of the gap), and by up to 0.67. DD-r²SCAN's missed by 0.13, HISS's by 0.18 and r²SCAN's by 0.28. Differences within a host missed by 0.14 eV, which is 90% of their mean size, though those over 0.2 eV had the right sign in 93% of pairs. The only three in oxides (Ga₂O₃ and ZnO) were all about 0.4 eV too shallow (34 to 71% of their depth). HSE06's gaps of GaN and AlN are 8% too narrow, and the other hybrids' 5 to 16% too wide. Oxides' gaps may be further off.", "relaxation_energies": "Missed. 20 were too large by 0.17 eV on average (53% of the measured mean), as an offset and not a factor, and the other hybrids' were larger still. In GaN about 0.07 eV of that comes from how the measured ones are defined. Changes within a host were good to 28%, and those over 0.1 eV had the right sign in 96% of pairs. Ten phonon energies were 37% too low, largely as they leave out the ions beyond the cell.", "light": "Missed. All 16 energies were too low, by 0.45 eV on average (17%; DD-r²SCAN's missed by 12% and HISS's by 11%) and by up to 1.3 in ZnO, though changes over 0.2 eV within a host all had the right sign. Ten widths in GaN were within 11% on average, but their order was unreliable.", "cross_sections": "Missed badly. 30 of 44 got a value. The 16 that release under three times their relaxation energy were off by a median factor of 10, and by up to 10⁵. The other 14 were off by a median factor of about 6,000, and by up to 10¹⁰ or more, nearly all too low, as were all 7 at attractive centres.", "barriers": "Missed. The cross-sections' own had a value for only 11, which missed by 0.02 eV on average, or as much as their size. Of the 16 classical barriers on the curves, 8 were under 0.1 eV, and the rest were 0.12 to 2.3 eV. So a high barrier or a small cross-section here doesn't show that the real capture is slow."}, "known_error": "A random sample, of 69 levels of 25 defects, was repeated in HSE06 in a cell about twice as large, at one k-point. In gaps over 2 eV the levels moved by 0.3% of the gap on average, the relaxation energies by 1.5% of their mean and the barriers by 5% of theirs. In narrower gaps those were 1.3%, 7% and 27%, the last mostly in a few cases. Cross-sections typically moved under twofold, but at worst by over 10⁵ (in Ge). By the later, fuller set of those repeats, about one in nine distances between the minima, and one in seven Huang–Rhys factors, moved by 10% or more. Searching 26 crossings in all coordinates changed their barriers by about 20% of their mean, and lowered 5 by over 0.1 eV. In a small cell, VASP's HSE06 repeated 172 sums of the two relaxation energies to 0.3% of their mean in the wider gaps, and to 0.5% in the narrower. In one more it ended in another electronic state, and was 55% higher. A barrier that rests on an extended curve is rough. Searching 61 defects again, with three times the random moves, found a lower state at 7 of their 183 stable charges (4%).", "definitions": "Q is the mass-weighted distance along the straight line from the higher charge's minimum (x = 0) to the lower's (x = 1). A charge's relaxation energy is its energy at the other's structure above its own minimum. Its phonon energy is from the cell's curvature along Q about that minimum, and its Huang–Rhys factor counts the phonons in its relaxation. A barrier on the curves is the least classical energy at which the two states meet, with the carrier at its band's edge. Tunnelling or a crossing off the line can make a real activation energy far lower, and a repulsive centre's field adds to it. Marcus's is (released − λ)²/4λ, for the mean relaxation energy λ, where the two are within twofold. A capture is inverted if it releases more than the final charge's relaxation energy. Light's energies are vertical ones, between the level and that band's edge. They're given where they lie in the gap and both charges keep the carrier on the defect, and don't show that it glows. A width is at half height, for a Gaussian. It takes one vibration along the line for all those in the cell, and so is narrower than they would give wherever soft and stiff ones both take part. A cross-section is for direct capture by many phonons alone, into one final structure, and is the coefficient over √(3kT/m), with the density-of-states mass. It leaves out capture through excited or hydrogen-like states, other vibrations, Auger capture and light, so a real one can be far larger. The carrier is taken to be in its band, though many oxides trap holes by themselves. A host's atom between the sites, with an empty site beside it, has sometimes just swung aside by about 1 Å, with its bonds whole. A small v is a vacancy.", "notes_with_values_in_HSE06_unless_they_name_another_method": ["Some of these results are doubtful; see the notes after them."], "band_gap_eV": {"HSE06": 7.82, "DD-r²SCAN": 10.58, "HISS": 8.97, "r²SCAN": 6.61}, "level_above_valence_band_eV": {"HSE06": 3.67, "DD-r²SCAN": 5.28, "HISS": 4.38, "r²SCAN": 2.71}, "distance_between_the_minima_u½Å": {"HSE06": 3.5, "DD-r²SCAN": 3.58, "HISS": 3.53, "r²SCAN": 3.55}, "longest_move_of_an_atom_Å": {"HSE06": 0.59, "DD-r²SCAN": 0.58, "HISS": 0.58, "r²SCAN": 0.6}, "part_of_each_relaxation_energy_from_ions_beyond_the_cell_eV": 0.33, "states": [{"charge": 1, "net_spin_μB": 0, "structure_in_HSE06": "One B lies 0.56 Å from a 4-fold site of Si, with 3 O at 1.36 to 1.37 Å. A 2-fold site of O is empty, 2.18 Å from the B.", "relaxation_energy_eV": {"HSE06": 2.23, "DD-r²SCAN": 2.37, "HISS": 2.35, "r²SCAN": 2.12}, "phonon_energy_meV": {"HSE06": 35, "DD-r²SCAN": 36, "HISS": 36, "r²SCAN": 34}, "Huang_Rhys_factor": {"HSE06": 57.0, "DD-r²SCAN": 60.0, "HISS": 59.0, "r²SCAN": 55.0}}, {"charge": 0, "net_spin_μB": 1, "structure_in_HSE06": "One B lies 0.57 Å from a 4-fold site of Si, with 3 O at 1.36 to 1.37 Å. A 2-fold site of O is empty, 2.18 Å from the B.", "relaxation_energy_eV": {"HSE06": 2.84, "DD-r²SCAN": 3.05, "HISS": 3.08, "r²SCAN": 2.78}, "phonon_energy_meV": {"HSE06": 51, "DD-r²SCAN": 50, "HISS": 51, "r²SCAN": 50}, "Huang_Rhys_factor": {"HSE06": 52.0, "DD-r²SCAN": 57.0, "HISS": 57.0, "r²SCAN": 52.0}}], "electron_capture": {"reaction": "B_Si–v_O(+1) + e⁻ → B_Si–v_O(0)", "centre": "attractive", "energy_released_eV": {"HSE06": 4.15, "DD-r²SCAN": 5.3, "HISS": 4.6, "r²SCAN": 3.89}, "barrier_rests_on_an_extended_curve_in": "DD-r²SCAN and HISS", "barrier_on_the_curves_eV": {"HSE06": "not found, as the level stops moving", "HISS": "0.1 to 0.5, by where the extension begins", "r²SCAN": "not found, as the level stops moving"}, "Marcus's_barrier_eV": {"HSE06": 0.26, "DD-r²SCAN": 0.62, "HISS": 0.33, "r²SCAN": 0.21}, "emitted_light_eV": {"HSE06": 1.31, "DD-r²SCAN": 2.24, "HISS": 1.51, "r²SCAN": 1.11}, "absorbed_light_that_frees_the_carrier_eV": {"HSE06": 6.38, "DD-r²SCAN": 7.66, "HISS": 6.94, "r²SCAN": 6.02}, "doubts_on_the_cross_section": "An attractive centre often captures much faster through its hydrogen-like states.", "direct_multiphonon_cross_section_at_300_K_cm²": {"DD-r²SCAN": 2.9e-16}, "in_HSE06": {"coupling_eV_per_u½Å": 0.091, "coupling_taken_at": "B_Si–v_O(0)", "Sommerfeld_factor_at_300_K": 25.0}}, "hole_capture": {"reaction": "B_Si–v_O(0) + h⁺ → B_Si–v_O(+1)", "centre": "neutral", "energy_released_eV": {"HSE06": 3.67, "DD-r²SCAN": 5.28, "HISS": 4.38, "r²SCAN": 2.71}, "barrier_on_the_curves_eV": {"r²SCAN": 0.07}, "Marcus's_barrier_eV": {"HSE06": 0.13, "DD-r²SCAN": 0.61, "HISS": 0.25, "r²SCAN": 0.01}, "emitted_light_eV": {"HSE06": 1.44, "DD-r²SCAN": 2.92, "HISS": 2.03, "r²SCAN": 0.59}, "its_width_at_0_K_eV": {"HSE06": 0.75, "DD-r²SCAN": 0.77, "HISS": 0.77}, "absorbed_light_that_frees_the_carrier_eV": {"HSE06": 6.51, "DD-r²SCAN": 8.34, "HISS": 7.46, "r²SCAN": 5.49}, "doubts_on_the_cross_section": "In r²SCAN the curves cross close to the minimum at which the coupling was taken, where a coupling that is linear in the move vanishes, so the cross-section may be off tenfold or more, mostly by being too small.", "direct_multiphonon_cross_section_at_300_K_cm²": {"HSE06": 4.9e-20, "DD-r²SCAN": "under 1e-24", "HISS": 3.5e-22, "r²SCAN": 5.2e-18}, "in_HSE06": {"coupling_eV_per_u½Å": 0.0075, "coupling_taken_at": "B_Si–v_O(0)", "Sommerfeld_factor_at_300_K": 1.0, "coefficient_at_300_K_cm³_per_s": 2.8e-13, "cross_section_cm²": {"150 K": 3e-20, "450 K": 1.1e-19}, "its_activation_energy_near_300_K_eV": 0.04}}, "agreement_between_methods": {"the_level_lies": {"in the gap's lower half": "HSE06, DD-r²SCAN, HISS and r²SCAN"}, "the_electron's_capture_is": {"inverted": "HSE06, DD-r²SCAN, HISS and r²SCAN"}, "the_hole's_capture_is": {"inverted": "HSE06, DD-r²SCAN, HISS and r²SCAN"}, "range_of_λ_among_the_hybrids_as_percent_of_its_mean": 7}, "atoms_in_HSE06": {"orbital_that_takes_the_carrier": "By Löwdin's projections at x = 0.4 and one k-point, which can make like atoms differ, it has 65% on Si1 (mostly p), 8% on O4 (mostly p), 6% on O5 (mostly p) and 6% on O6 (mostly p), and 1% on the half of the atoms that is furthest from the defect.", "bonds_and_near_distances_that_change_most_Å_from_+1_to_0": ["Si1–B1 4.147 → 3.604", "Si1–O4 1.537 → 1.625", "O5–Si1 1.556 → 1.622", "O6–Si1 1.558 → 1.622", "Si3–O5 1.668 → 1.612", "Si4–O6 1.670 → 1.613", "Si2–O4 1.656 → 1.612"], "shortest_distances_between_a_vacancy's_neighbours_Å": ["Si–B 4.15 → 3.60 (3.06 in the perfect crystal)"], "columns": "atom | place at x = 0, in Å from the defect's middle | move to x = 1, in Å | moments at x = 0 and 1, in μB | Bader charges likewise", "nearest_atoms": ["B1 | 0.68 0.32 -0.78 | 0.00 0.01 0.00 | 0.00 0.03 | 2.45 2.45", "Si1 | -2.67 0.04 1.64 | 0.53 -0.13 -0.23 | 0.00 0.67 | 3.28 2.55", "O5 | -3.20 0.47 0.24 | 0.05 -0.03 0.02 | 0.00 0.06 | -1.65 -1.68", "O6 | -2.77 -1.45 2.08 | 0.04 -0.01 -0.03 | 0.00 0.06 | -1.65 -1.68", "Si2 | -1.07 2.24 3.28 | -0.08 -0.06 -0.03 | 0.00 0.01 | 3.35 3.35", "Si3 | -4.69 0.18 -0.47 | 0.08 0.00 0.07 | 0.00 0.01 | 3.35 3.35", "Si4 | -3.69 -2.15 3.29 | 0.06 0.06 -0.06 | 0.00 0.01 | 3.35 3.35"]}, "curves_in_HSE06": {"columns": "x | Q in u½Å | the cell's energy in eV above its own minimum, of B_Si–v_O(+1) | of B_Si–v_O(0). Brackets mark a point that the curve leaves out, as one charge's electrons are changing their state there or before it, and a dash one that wasn't obtained.", "points": ["-1.06 | -3.70 | 2.600 | –", "-0.80 | -2.81 | 1.419 | –", "-0.55 | -1.93 | 0.630 | –", "-0.29 | -1.00 | 0.157 | (2.186)", "0.00 | 0.00 | 0.000 | (2.509)", "0.20 | 0.70 | 0.068 | 1.898", "0.40 | 1.40 | 0.273 | 1.167", "0.60 | 2.10 | 0.628 | 0.556", "0.80 | 2.80 | 1.160 | 0.147", "1.00 | 3.50 | 1.894 | 0.000", "1.20 | 4.19 | 2.824 | 0.152", "1.39 | 4.87 | 3.911 | 0.600", "1.60 | 5.59 | 5.203 | 1.388", "1.83 | 6.39 | 6.707 | 2.570"]}, "host_crystal": {"primitive_cell_Å": ["4.9192 0.0000 0.0000", "-2.4596 4.2602 0.0000", "0.0000 0.0000 5.4160"], "supercell_matrix": [[-2, 1, 0], [-2, -3, 0], [2, 1, 2]], "nearest_image_Å": 13, "means_over_directions_in_r²SCAN": {"optical_permittivity": 2.4, "static_permittivity": 4.5, "mean_longitudinal_optical_phonon_meV": 124}, "masses_of_one_band_and_valley_in_HSE06": {"electron": {"density_of_states": 0.49, "harmonic_mean": 0.49}, "hole": {"density_of_states": 4.2, "harmonic_mean": 3.0}}}, "notes_on_the_results": {"notes_with_values_in_HSE06_unless_they_name_another_method": ["This B_Si–v_O(+1) lies 0.97 eV above the lowest that was found at that charge, and so is metastable. The level between the two charges' lowest states is at 4.64 eV from the valence band's edge.", "In HSE06 and r²SCAN the level stops moving along the line before it reaches the conduction band. An excited state, which an extended curve may follow, or other motions could still take it there, so this doesn't show that electrons are captured slowly.", "In HSE06, DD-r²SCAN, HISS and r²SCAN the carrier changes its orbital on the defect between the minima. The curves keep to one orbital, so barriers beyond that change are less sure.", "In HISS the range of the electron's barrier includes an extension from a point at which two orbitals seem to mix, which tends to be too high.", "In r²SCAN an atom moves by over 0.6 Å, so one straight vibration describes the change only roughly.", "A level that involves a strongly relaxed state can depend on the cell. "]}, "run_times": ["HSE06 relaxation and search for lower electronic states in our DFT code, 4 runs (143 atoms): 14 to 23 s each on one H200.", "HSE06 in our DFT code: both charges' relaxations, the points of both curves, and the searches for lower electronic states (143 atoms): 106 s on one H200.", "HSE06 relaxation of the perfect supercell, and band edges in the primitive cell, in our DFT code (144 atoms): 15 s on one H200.", "HSE06 electron–phonon couplings with the band edges in our DFT code (143 atoms): 92 s on one H200.", "DD-r²SCAN in our DFT code: both charges' relaxations, the points of both curves, and the searches for lower electronic states (143 atoms): 145 s on one H200.", "DD-r²SCAN relaxation of the perfect supercell, and band edges in the primitive cell, in our DFT code (144 atoms): 14 s on one H200.", "HISS in our DFT code: both charges' relaxations, the points of both curves, and the searches for lower electronic states (143 atoms): 138 s on one H200.", "HISS relaxation of the perfect supercell, and band edges in the primitive cell, in our DFT code (144 atoms): 24 s on one H200.", "r²SCAN in our DFT code: both charges' relaxations, the points of both curves, and the searches for lower electronic states (143 atoms): 445 s on 32 vCPUs (Intel Xeon).", "r²SCAN relaxation of the perfect supercell, and band edges in the primitive cell, in our DFT code (144 atoms): 10 s on 32 vCPUs (AMD EPYC)."]}